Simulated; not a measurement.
{"formula": "Ca3Pd12Bi", "space_group": "P4/mmm", "property": "electric field gradients and quadrupole couplings", "method": {"name": "r²SCAN", "program": "our DFT code", "known_error": "In our tests on 74 crystals, 83 quadrupole couplings of various elements lay typically 10% from the measured ones, and within 25% four times in five, though small ones can be far off."}, "notes": ["The gradients are for atoms at rest. Vzz is the tensor's principal value of largest size. A coupling is the size of eQVzz/h, for the isotope's tabulated quadrupole moment Q (Stone, IAEA, INDC(NDS)-0833, 2021, and for Bi arXiv:2503.19488). A site's number counts its element's sites in the structure's order. The gradients are calculated with harder PAW data than usual, which can change the gradients at elements other than Bi by about a tenth.", "Spin–orbit coupling is left out, which can move the gradients at and beside Bi. In our tests it moved some heavy elements' by next to nothing, and Bi's in Bi₂Se₃ by over half."], "caution": "Some of these results are doubtful; see the notes after them.", "structure": {"cell": {"a": 4.097, "c": 16.319}, "sites": [["Ca", "1a", 0, 0, 0], ["Ca", "2g", 0, 0, 0.249], ["Pd", "1c", 0.5, 0.5, 0], ["Pd", "1d", 0.5, 0.5, 0.5], ["Pd", "2h", 0.5, 0.5, 0.2518], ["Pd", "4i", 0, 0.5, 0.1254], ["Pd", "4i", 0, 0.5, 0.3776], ["Bi", "1b", 0, 0, 0.5]], "relaxed_in": "r²SCAN", "starting_structure": "a calculated one from the Alexandria database"}, "values": {"sites": {"Ca1": {"Vzz_1e21_V_per_m2": 0.02}, "Ca2": {"Vzz_1e21_V_per_m2": 0.23, "asymmetry": 0.0, "isotope": "43Ca", "quadrupole_coupling_size_MHz": 0.229, "highest_NQR_line_MHz": 0.049}, "Pd1": {"Vzz_1e21_V_per_m2": -9.37, "asymmetry": 0.0, "isotope": "105Pd", "quadrupole_coupling_size_MHz": 150, "highest_NQR_line_MHz": 44.9}, "Pd2": {"Vzz_1e21_V_per_m2": -8.63, "asymmetry": 0.0, "isotope": "105Pd", "quadrupole_coupling_size_MHz": 138, "highest_NQR_line_MHz": 41.3}, "Pd3": {"Vzz_1e21_V_per_m2": -8.47, "asymmetry": 0.0, "isotope": "105Pd", "quadrupole_coupling_size_MHz": 135, "highest_NQR_line_MHz": 40.5}, "Pd4": {"Vzz_1e21_V_per_m2": -8.98, "asymmetry": 0.13, "isotope": "105Pd", "quadrupole_coupling_size_MHz": 143, "highest_NQR_line_MHz": 42.9}, "Pd5": {"Vzz_1e21_V_per_m2": -8.22, "asymmetry": 0.15, "isotope": "105Pd", "quadrupole_coupling_size_MHz": 131, "highest_NQR_line_MHz": 39.2}, "Bi": {"Vzz_1e21_V_per_m2": -6.18, "asymmetry": 0.0, "Vzz_axis": "along c", "isotope": "209Bi", "quadrupole_coupling_size_MHz": 63.0, "highest_NQR_line_MHz": 10.5}}}, "ground_state": {"method": "r²SCAN", "program": "our DFT code", "energy_above_hull_meV_per_atom": 38, "magnetic_order": "none"}, "notes_on_the_results": {"notes": ["By Löwdin's projections, Bi's p orbital along the axis of Vzz holds 1.00 electrons, and the two across it 0.96 each on average. These counts move charge from anions to cations, so they compare only between sites with like neighbours, and to about 0.03 electron. In our tests an imbalance of under 0.2 electron followed the gradient poorly.", "The gradient at Pd1, Pd2, Pd3, Pd4 and Pd5 is what is left of large parts that cancel. In our repeats of gradients over 0.3 × 10²¹ V/m² that passed our other checks, our DFT code's and VASP's sizes differed by over a quarter at 3 of 36 sites of Pd and 12 of 55 of Pt.", "At Ca1, Ca2, Pd1, Pd2, Pd3, Pd4 and Pd5, a coarser mesh of k-points may change the gradient by up to a quarter, or by 0.04 × 10²¹ V/m² where it is small.", "At Ca1 the asymmetry comes out as 0.00, and 43Ca's coupling and highest NQR line as 0.017 and 0.004 MHz. Only Vzz is given as a value, and it shows only that the gradient is near zero, since in a metal so small a one may be mostly the k-mesh's noise."]}, "run_times": {"this_property": ["Our DFT code, r²SCAN single point with electric field gradients (16 atoms, 676 k-points, 800 eV cutoff): 35 s on 16 vCPUs (AMD EPYC).", "Our DFT code, r²SCAN single point with electric field gradients (16 atoms, 324 k-points, 800 eV cutoff): 2.9 min on 4 vCPUs (Intel Xeon).", "Our DFT code, r²SCAN single point (16 atoms, 768 k-points): 30 s on 16 vCPUs (AMD EPYC).", "Together these used 29 vCPU-minutes."]}}